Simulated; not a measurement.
{"formula": "Y2Mg2Fe", "space_group": "I4/mmm", "property": "relaxed structure and formation energy", "method": {"name": "r²SCAN", "program": "dft", "known_error": "On magnetic metals in our tests, it missed measured formation enthalpies by 0.08 eV per atom and volumes by 2% on average. Its competing phases and elements may have used any of our builds. Put on one zero, their energies agreed within 0.13 meV per atom in nine of ten, but about one magnetic run in fifty ended in another state."}, "notes": ["A learned potential took the relaxation's first steps, and DFT finished it. No distortion of lower symmetry was looked for, except any that an order of spins or orbitals brings, so the crystal may be unstable against one.", "The hull is built from a list of measured and predicted phases of these elements, in the same method. Most of those were relaxed by a learned potential and then loosely by DFT, which in a few left the potential's cell as it was.", "In our tests the cohesive energies of 22 transition metals missed by 0.4 eV per atom on average, and a compound carries its elements' errors in proportion.", "The states at the Fermi level are averaged over about 0.1 eV.", "The formation energy is relative to hcp Y (ferromagnetic in r²SCAN, unlike the real metal; the moments lower that metal by about 40 meV per Y atom), hcp Mg and ferromagnetic bcc Fe.", "Our list of phases has no other structure of this formula, so none was compared.", "r²SCAN puts the magnetic metals Cr, Fe and Co too low in energy beside many of their compounds, so one that has been made can seem unstable, most of all where that element is among its competing phases. In our tests, the formation energies of CoSb, Co₂P, Zr₂Co, HfCo₂, FeGe, FeSi and Cr₃Si lay about 0.1 to 0.2 eV per atom above measured ones, but those of Pt's alloys with Cr or Fe (CrPt₃, FePt, FePt₃ and Fe₃Pt) lay about as far below.", "r²SCAN can give a metal moments that are too large, or that the real one lacks, and can choose the wrong order."], "values": {"formation_energy_eV_per_atom": 0.022, "energy_above_hull_meV_per_atom": 112, "cohesive_energy_eV_per_atom": 3.24, "band_gap_eV": 0.0, "states_at_fermi_level_per_eV_per_atom": 0.69, "unenhanced_sommerfeld_coefficient_mJ_per_K2_per_mol_of_atoms": 1.63, "density_g_per_cm3": 3.88, "volume_Å3_per_atom": 24.17, "magnetic_order": "antiferromagnetic", "kind_of_order_is_decided_in_this_method": true, "net_moment_μB_per_formula_unit": 0.0, "dimensions_of_bonding": 3, "is_polar": false, "nearest_neighbours_Å": {"Y–Fe": 2.99, "Mg–Mg": 3.09}, "neighbours": {"Y": "4 Fe at 2.99 Å, 4 Mg at 3.42 Å and 5 Y (4 at 3.45 and 1 at 3.46 Å)", "Mg": "8 Mg (4 at 3.09 and 4 at 3.45 Å) and 4 Y at 3.42 Å [cuboctahedron]", "Fe": "8 Y at 2.99 Å and 4 Fe at 3.45 Å"}, "lowest_mixture_of_other_formulas": [{"formula": "YMg", "space_group": "Pm-3m", "share_of_atoms": 0.8, "formation_energy_eV_per_atom": -0.112, "structure_is_from": "the Materials Project"}, {"formula": "Fe", "share_of_atoms": 0.2}], "energy_above_that_mixture_meV_per_atom": 112}, "structure": {"cell": {"a": 3.452, "c": 20.279}, "sites": [["Y", "4e", 0, 0, 0.4148], ["Mg", "4e", 0, 0, 0.2034], ["Fe", "2a", 0, 0, 0]], "relaxed_in": "r²SCAN", "before_relaxation": {"source": "a guess, made by putting other elements into a known structure and scaling its cell", "space_group": "I4/mmm", "cell": {"a": 3.384, "c": 19.954}, "sites": [["Y", "4e", 0, 0, 0.4184], ["Mg", "4e", 0, 0, 0.2037], ["Fe", "2a", 0, 0, 0]]}}, "run_times": {"relaxation_and_ground_state": ["The learned potential PET-OMat, first guess at the structure, which DFT may not use (5 atoms): 7 s on 4 vCPUs (AMD EPYC).", "r²SCAN single point, 11 runs: from 6 s (5 atoms, 100 k-points, spin-polarised) to 26 s (10 atoms, 200 k-points, spin-polarised, light settings) on 4 vCPUs (AMD EPYC), summing to 2.4 min.", "r²SCAN single point, 4 runs (spin-polarised): from 12 s (10 atoms, 392 k-points) to 19 s (20 atoms, 144 k-points, light settings) on 16 vCPUs (AMD EPYC), summing to 59 s.", "r²SCAN relaxation, 2 runs (5 atoms, 324 k-points, 7 steps): 16 s and 26 s (spin-polarised) on 4 vCPUs (AMD EPYC).", "r²SCAN relaxation, 3 runs: from 7 s (5 atoms, 1,125 k-points, 6 steps) to 16 s (10 atoms, 392 k-points, spin-polarised, 4 steps) on 16 vCPUs (AMD EPYC), summing to 30 s.", "r²SCAN single point with band energies (10 atoms, 392 k-points, bands at 120 k-points, spin-polarised): 23 s on 16 vCPUs (AMD EPYC).", "Together these used 43 vCPU-minutes."]}}